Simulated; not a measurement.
{"formula": "Rb3YNp2Te6", "space_group": "C2/m", "property": "effective masses", "method": {"name": "r²SCAN+rVV10 without spin–orbit coupling or phonons, as the bare bands' conductivity masses, averaged over each edge's carriers at 300 K", "program": "The DFT code and BoltzTraP2 26.3.1", "known_error": "We have no test on magnets or on f bands, whose masses depend strongly on the functional."}, "notes": ["A carrier's mass is the harmonic mean over directions.", "The distance to the next band is the least at one k-point, among the states within 0.1 eV of the edge.", "The masses are averaged over magnetic domains.", "The moments are held in their order, which a real crystal may have lost at 300 K. Another order, even of nearly the same energy, can halve or double a heavy mass.", "In reality an actinide's 5f bands are much changed by spin–orbit coupling and by correlation, which are left out, so the figures for any edge that is made of them are only a rough guide.", "The remaining notes are on the crystal's structure and ground state.", "A partly filled 5f shell has several states in r²SCAN, and a calculation can end in one that is up to 0.1 eV per atom above the lowest, with another gap and another ranking of the magnetic orders.", "The ground state's moments on neptunium are the spins alone, without the orbital moments that spin–orbit coupling brings. The real moments on neptunium, and their order, may be quite different, or they may vanish.", "With moments on an open 5f shell, the gap in r²SCAN+rVV10 was typically one to two thirds of HSE06's in our tests, both without spin–orbit coupling, which may narrow them.", "With spin–orbit coupling a gap in r²SCAN+rVV10 is usually too narrow, so it needn't be nearer the real one than the gap without.", "r²SCAN+rVV10 can choose the wrong magnetic order, or give one to a crystal that really has none."], "caution": "The crystal's structure or ground state is in some doubt; see the notes after the results.", "structure": {"cell": {"a": 7.911, "b": 13.732, "c": 8.838, "beta": 107.47}, "sites": [["Rb", "2a", 0, 0, 0], ["Rb", "4g", 0, 0.3314, 0], ["Y", "2d", 0, 0.5, 0.5], ["Np", "4h", 0, 0.1662, 0.5], ["Te", "4i", 0.2411, 0, 0.7056], ["Te", "8j", 0.2316, 0.3365, 0.7047]], "relaxed_in": "r²SCAN+rVV10", "starting_structure": "a calculated one from the Alexandria database"}, "values": {"electron_mass_mₑ": 0.58, "electron_masses_by_direction_mₑ": {"along b": 0.47, "along a": 0.56, "normal to the ab plane": 0.78}, "electron_density_of_states_mass_mₑ": 1.4, "effective_density_of_conduction_states_at_300_K_per_cm3": 4.3e+19, "distance_to_the_next_conduction_band_of_its_spin_eV": 0.08, "hole_mass_mₑ": 2.7, "hole_masses_by_direction_mₑ": {"along b": 1.5, "at 9° from a": 3.1, "at 9° from the normal to the ab plane": 7.6}, "hole_density_of_states_mass_mₑ": 2.1, "effective_density_of_valence_states_at_300_K_per_cm3": 7.5e+19, "distance_to_the_next_valence_band_of_its_spin_eV": 0.1}, "ground_state": {"method": "r²SCAN+rVV10", "program": "dft", "energy_above_hull_meV_per_atom": 2, "magnetic_order": "antiferromagnetic"}, "notes_on_the_results": {"notes": ["The magnetic cell is twice as large as the crystal's primitive cell. That folds the bands, so the next band can be the same one, brought from another wavevector.", "The remaining notes are on the crystal's structure and ground state.", "In its magnetic order, a distortion strains the crystal by up to 0.3%, which is averaged out in the structure that is given.", "The ground state's band edges weren't searched for again with spin–orbit coupling, so its gap with that may be too wide."]}, "run_times": {"this_property": ["r²SCAN+rVV10 single point with band energies, 6 runs (24 atoms, 72 k-points, spin-polarised): from 8.8 min (bands at 38 k-points) to 30 min (bands at 320 k-points) on 16 vCPUs (Intel Xeon), summing to 1.7 h.", "BoltzTraP2, band interpolation and Boltzmann transport (24 atoms, 30 bands, 762 irreducible k-points): 38 s on 4 vCPUs (AMD EPYC).", "Together these used 27 vCPU-hours."]}}